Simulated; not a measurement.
{"formula": "LaBiO4", "space_group": "C2/c", "property": "Seebeck coefficient against doping and temperature", "of": {"carriers": "holes"}, "method": {"name": "Boltzmann equation at a constant relaxation time, on r²SCAN's bands with spin–orbit coupling", "program": "The DFT code and BoltzTraP2 26.3.1"}, "notes": ["BoltzTraP2 interpolated the bands from 196 k-points that symmetry leaves distinct, and misses further points near the edges by about 2 meV.", "Each mass is that of one parabolic band with as many holes and the same conductivity or Seebeck coefficient.", "The values without an axis are for grains of all orientations side by side. In so low a symmetry the axes are the conductivity's principal ones, which are found anew at each doping and temperature.", "While one sign of carrier conducts, the coefficient depends on how the relaxation time changes with energy, and not on its length. The second set of values has scattering in proportion to the density of states, which in doped crystals missed measurements by more, nearly always falling short, and sometimes had the wrong sign.", "Doping only moves the Fermi level in the static crystal's bands, which is crude at 10²¹ per cm³. Phonon drag and polarons are left out, and whether the crystal can be so doped or so heated isn't calculated.", "The remaining notes are on the crystal's structure and ground state.", "The gap in r²SCAN is typically 20 to 30% too narrow, by our tests."], "caution": "Some of these results are doubtful; see the notes after them.", "values": {"net_doping_per_cm3": [1e+18, 1e+19, 1e+20, 1e+21], "seebeck_coefficient_microvolt_per_K": {"300 K": [722, 524, 329, 159], "600 K": [829, 631, 433, 242], "900 K": [853, 682, 484, 288]}, "seebeck_coefficient_with_scattering_by_density_of_states_microvolt_per_K": {"300 K": [625, 427, 232, 62], "600 K": [747, 549, 351, 165], "900 K": [-22, 607, 424, 233]}, "seebeck_coefficient_by_axis_microvolt_per_K": {"best conducting": {"300 K": [726, 528, 334, 162], "600 K": [824, 625, 427, 234], "900 K": [842, 668, 470, 273]}, "second": {"300 K": [708, 510, 315, 144], "600 K": [817, 619, 422, 230], "900 K": [849, 674, 477, 282]}, "third": {"300 K": [738, 540, 346, 177], "600 K": [857, 659, 462, 270], "900 K": [874, 712, 514, 318]}}, "conductivity_over_relaxation_time_1e18_per_ohm_m_s": {"300 K": [0.0073, 0.073, 0.71, 5.8], "600 K": [0.0041, 0.041, 0.41, 3.7], "900 K": [0.0031, 0.03, 0.3, 2.9]}, "conductivity_over_relaxation_time_by_axis_1e18_per_ohm_m_s": {"best conducting": {"300 K": [0.0091, 0.091, 0.89, 7.4], "600 K": [0.0051, 0.051, 0.51, 4.7], "900 K": [0.0037, 0.036, 0.36, 3.4]}, "second": {"300 K": [0.0086, 0.085, 0.83, 6.3], "600 K": [0.0043, 0.043, 0.42, 3.8], "900 K": [0.0031, 0.03, 0.3, 2.9]}, "third": {"300 K": [0.0043, 0.043, 0.42, 3.6], "600 K": [0.0029, 0.029, 0.29, 2.7], "900 K": [0.0025, 0.025, 0.25, 2.4]}}, "undoped_seebeck_coefficient_microvolt_per_K": {"900 K": -728}, "undoped_seebeck_coefficient_with_scattering_by_density_of_states_microvolt_per_K": {"900 K": -780}, "undoped_seebeck_coefficient_by_axis_microvolt_per_K": {"best conducting": {"900 K": -756}, "second": {"900 K": -706}, "third": {"900 K": -709}}, "undoped_conductivity_over_relaxation_time_1e18_per_ohm_m_s": {"900 K": 0.0015}, "undoped_conductivity_over_relaxation_time_by_axis_1e18_per_ohm_m_s": {"best conducting": {"900 K": 0.0019}, "second": {"900 K": 0.0013}, "third": {"900 K": 0.0013}}, "undoped_carriers_of_each_sign_per_cm3": {"900 K": 2.9e+16}, "fermi_level_below_the_valence_band_top_eV": {"300 K": [-0.15, -0.09, -0.03, 0.04], "600 K": [-0.38, -0.26, -0.14, -0.02], "900 K": [-0.63, -0.45, -0.28, -0.09]}, "conductivity_mass_in_electron_masses": {"300 K": [3.8, 3.8, 4.0, 4.9], "600 K": [6.8, 6.8, 6.9, 7.5], "900 K": [9.3, 9.3, 9.3, 9.7]}, "seebeck_mass_in_electron_masses": {"300 K": [5.9, 5.9, 6.0, 6.6], "600 K": [6.7, 6.7, 6.8, 6.8], "900 K": [6.7, 6.7, 6.7, 6.7]}, "highest_power_factor_over_relaxation_time_1e10_W_per_m_K2_s": {"300 K": 15, "600 K": 22, "900 K": 24}, "doping_at_that_power_factor_per_cm3": {"300 K": 1e+21, "600 K": 1e+21, "900 K": 1e+21}, "seebeck_coefficient_at_that_power_factor_microvolt_per_K": {"300 K": 159, "600 K": 242, "900 K": 288}, "gap_of_these_bands_eV": 1.48}, "structure": {"cell": {"a": 7.433, "b": 11.575, "c": 5.333, "beta": 128.98}, "sites": [["La", "4e", 0, 0.139, 0.25], ["Bi", "4e", 0, 0.5952, 0.25], ["O", "8f", 0.159, 0.2882, 0.6624], ["O", "8f", 0.2306, 0.4706, 0.2215]], "relaxed_in": "r²SCAN", "starting_structure": "a calculated one from the Open Quantum Materials Database"}, "ground_state": {"method": "r²SCAN", "program": "dft", "energy_above_hull_meV_per_atom": 18, "magnetic_order": "none"}, "notes_on_the_results": {"notes": ["The undoped crystal's own electrons and holes change the coefficient by 10 μV/K or more up to 10¹⁸ per cm³ at 900 K, and the second set's often at heavier doping and lower temperature too. Those values hang on the gap, and on giving electrons and holes the same relaxation time. r²SCAN usually makes a gap too narrow. HSE06 gives these bands a gap of 2.49 eV.", "The bands have a gap of 1.48 eV, against a gap of 1.45 eV without spin–orbit coupling. r²SCAN puts empty f bands too low and filled ones too high, so these results would be unreliable if the narrow f bands of La lay near a band edge, which this calculation doesn't tell.", "Within 0.3 eV of their top, the valence bands have maxima at a point near k = (0.33, 1, −0.37) (2 valleys), at Γ (one valley, 0.05 eV lower), at a point near k = (0.14, 1, −0.2) (2 valleys, 0.10 eV lower), at the zone-boundary point k = (1, 0, −0.5) (one valley, 0.14 eV lower) and further off at other points. Here k is in the reciprocal axes of the conventional cell. Valleys with a barrier of under 15 meV between them count as one.", "The undoped values hang on the gap, and the coefficient above all on the assumption that electrons and holes have the same relaxation time. At 900 K they hold only for a perfect crystal, since a real one's defects can outnumber so few carriers. At 900 K the coefficient can be tens of μV/K off, since the sums count no state over 18 kT from the Fermi level. At 300 and 600 K the gap is too wide for the sums to give them.", "The highest power factor is sought among the dopings of 10¹⁷ to 10²¹ per cm³ that give the coefficient the carriers' own sign, and leave the Fermi level within 0.5 eV of the gap. At 300, 600 and 900 K it is still rising at one of those limits.", "The remaining notes are on the crystal's structure and ground state.", "The crystal lies 18 meV per atom above another structure of this formula, one from our own calculations in space group P2_1/c."], "on_the_method": {"known_error": "In our only tests with gaps over 1 eV in r²SCAN, on three oxides and TiCoSb, whose gaps reach 2.2 eV, it fell short of all 14 measured coefficients, typically by a third."}}, "run_times": {"this_property": ["r²SCAN+SOC single point with band energies, 3 runs (12 atoms, 48 k-points): from 15 s (bands at 35 k-points) to 31 s (bands at 129 k-points) on 16 vCPUs (AMD EPYC), summing to 68 s.", "BoltzTraP2, band interpolation and Boltzmann transport (12 atoms, 14 bands, 196 irreducible k-points): 8 s on 4 vCPUs (AMD EPYC).", "BoltzTraP2, band interpolation and search for valleys (12 atoms, 14 bands, 196 irreducible k-points): 4 s on 4 vCPUs (AMD EPYC).", "Together these used 19 vCPU-minutes."]}}